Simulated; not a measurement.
{"material": "amorphous SiO₂/largely crystalline HfO₂ with an oxide layer of 75% P and 25% Nb", "family": "dipole layers between amorphous silica and largely crystalline hafnia", "design": {"dopant": "Nb", "codopant": "P", "share": 75}, "added_cations_1e14_per_cm2": {"Nb": 1.81, "P": 5.44}, "method": "Learned potentials made this structure. NEP89 quenched the two films, and PET-MAD relaxed them, and then, with every mass set to 25 u, melted the middle of the stack at 5000 K, held it at 3200 K for 4.5 ps, cooled it to 1400 K in 9 ps and then to 100 K, and relaxed it. r²SCAN at 500 eV (PAW, Γ point, dipole correction) then relaxed it for up to 12 steps, towards 0.12 eV/Å. Atoms tagged 0 stayed where the potentials put them, and those tagged 2 moved as one body. The undoped stacks' and crystalline oxides' values were calculated beforehand in the DFT code, with the same PAW files. A threshold shift is the vacuum step of a blank, which is the same stack with a layer of HfO₂, less this stack's. Each film's order is measured by the strongest Bragg peak of its outermost 12 cations, which is 1 in a perfect crystal. With only that many atoms, even a glass has a sizeable peak by chance. They are mostly atoms that are held during the melt, so either film can be less ordered nearer the layer. A cell counts only if a chain of bonds to oxygen joins the silica to the hafnia. By our own rule, a bond is within 1.25 times the sum of two covalent radii, or 3.1 Å for Ag, Cd, Hg, Tl, Pb, Bi and Po. This test wasn't applied to the blank's cells, or to those of the check against measurements. In trials with P alone, no chain of bonds joined the silica to the hafnia in 3 of 16 cells. The shift of such a cell is that of two separate faces with the oxide between them, and not of a bonded gate stack.", "check_against_measurements": "This method missed its check: for six elements, differences between mean shifts were 0.32 V off, where 0.25 was allowed and predicting no change gives 0.44. That supports a large change's direction, and not its size. The other quantities are unchecked. No measured shift was compared for Nb. No measured shift was compared for P.", "limits": "There is no silicon channel, gate metal or fixed charge, and the layer was put at the interface by hand. The potentials have no explicit long-range electrostatics. PET-MAD's energies favour large dipoles more than r²SCAN's do, so it probably exaggerates differences between layers. The slab's free faces can set its gap. The melt's height is fixed by an assumed volume for each oxide, which the added thickness mostly repeats.", "zero_of_the_shifts": "The blank only adds HfO₂ to HfO₂, which should shift nothing, yet its vacuum step lies 0.26 ± 0.05 V from that of the stack with no layer, for an unknown cause. So the zero of these shifts is unsure by about that much, and those from the blank were mostly more negative than the measured ones.", "threshold_shift_of_all_cells_V": {"mean": -0.595, "standard_error": 0.086, "cells": 114, "mean_from_the_stack_with_no_layer": -0.318}, "r2SCAN": {"vacuum_step_hafnia_less_silica_eV": -0.554, "slab_gap_eV": 3.783, "highest_filled_state_shares": {"O": 0.95, "Si": 0.01, "Hf": 0.0, "P": 0.04, "Nb": 0.0}, "lowest_empty_state_shares": {"O": 0.32, "Si": 0.02, "Hf": 0.01, "P": 0.01, "Nb": 0.65}, "threshold_shift_V": -0.617, "largest_force_left_eV_per_angstrom": 0.251, "dopants": {"Nb": {"effective_coordination_number": 4.96, "oxygen_bond_angstrom": 1.944, "share_of_its_oxygens_on_Si": 0.4, "share_of_its_oxygens_on_Hf": 0.4}, "P": {"effective_coordination_number": 3.92, "oxygen_bond_angstrom": 1.535, "share_of_its_oxygens_on_Si": 0.23, "share_of_its_oxygens_on_Hf": 0.55}}, "strongest_Bragg_peak_of_the_outermost": {"Hf": 1.0, "Si": 0.69}, "fewest_bonds_to_cut_to_part_the_films": 5, "Si_O_Si_bridges": 43, "oxygens_on_one_Si": 10, "O_O_bonds": 0}, "structure_from_the_learned_potentials": {"cell_angstrom": [10.5, 10.5, 30.0], "elements": "O O O O O Si Si O O O O O O O Si O O Si O O O Si Si Si Si O O Si O O O Si O Si O O O O O O O Si O O O Si O Si O O Si Si O O Si O Si O O Si Si O O O Si O Si O O Si O Si Hf Hf Hf Hf Hf O O O O Hf O O Hf O Hf Hf Hf O O O O Hf O Hf O O O O O O O O O O O O O O O Hf Hf O Hf O Hf O O O Hf O Hf O O O O Hf O Hf O Hf Hf Hf O O O O O O O O O Hf P O O P P O O O O P P P O O O O Nb O O O O O Nb O O O O O", "tags": "1110111100111110000111101000101100000110110110000100000100101100011000012121212121222121221112221112222122112112122122121111221111112122122122111111111111111111111111111111", "positions_angstrom": [[3.586, 8.198, 12.827], [2.982, 7.295, 10.242], [1.912, 4.727, 10.094], [6.349, 4.383, 5.727], [6.901, 8.768, 9.556], [3.646, 7.033, 11.72], [1.247, 5.458, 11.394], [5.25, 6.848, 11.447], [3.03, 7.819, 6.08], [0.044, 4.913, 8.458], [10.304, 0.351, 9.833], [8.169, 3.528, 11.997], [8.053, 0.233, 11.119], [5.977, 4.6, 11.088], [1.357, 9.432, 12.599], [4.617, 9.996, 6.248], [5.6, 1.878, 5.734], [1.66, 4.864, 8.514], [2.139, 3.711, 7.482], [2.543, 5.882, 12.267], [5.974, 9.463, 12.103], [6.704, 3.207, 11.27], [2.437, 8.651, 9.494], [7.954, 4.515, 5.992], [6.382, 6.055, 10.585], [3.749, 8.804, 8.429], [10.024, 2.492, 7.413], [2.183, 3.877, 5.861], [6.823, 2.637, 9.753], [4.959, 3.397, 7.807], [10.389, 10.094, 12.379], [9.175, 7.291, 10.909], [3.728, 3.622, 5.431], [8.817, 10.15, 6.128], [9.662, 0.844, 5.396], [1.021, 2.878, 5.266], [1.15, 9.013, 8.426], [5.743, 2.297, 12.148], [6.221, 6.333, 9.013], [2.187, 6.271, 7.919], [0.136, 6.651, 11.27], [4.208, 1.998, 11.564], [5.723, 0.973, 8.206], [9.548, 8.26, 9.664], [1.823, 9.289, 10.962], [6.803, 7.678, 8.279], [1.872, 5.429, 5.452], [10.202, 9.527, 8.91], [5.679, 7.827, 7.11], [4.064, 0.412, 11.614], [5.149, 3.364, 6.179], [10.038, 2.383, 5.785], [9.385, 9.998, 7.629], [8.171, 4.303, 7.607], [5.798, 0.552, 6.624], [4.203, 2.402, 9.992], [9.48, 3.697, 8.355], [8.848, 3.365, 5.245], [9.407, 3.228, 9.914], [4.233, 8.568, 6.914], [7.211, 9.305, 11.132], [8.048, 6.115, 10.734], [7.244, 10.468, 6.244], [8.555, 5.945, 5.475], [9.135, 7.288, 6.194], [3.1, 2.785, 12.407], [5.423, 2.36, 8.943], [8.223, 7.359, 7.553], [0.26, 7.228, 6.372], [1.817, 6.752, 6.408], [8.934, 8.699, 5.393], [9.643, 0.451, 11.292], [1.018, 1.212, 24.318], [4.498, 4.775, 20.636], [3.613, 2.962, 23.233], [7.43, 4.731, 19.67], [8.861, 6.462, 23.21], [4.277, 9.873, 20.908], [2.496, 4.711, 22.938], [9.506, 6.375, 21.025], [7.742, 4.713, 22.926], [2.752, 2.953, 18.228], [4.984, 2.966, 24.707], [7.426, 9.956, 24.743], [6.278, 1.21, 24.33], [0.705, 8.303, 13.709], [3.614, 6.464, 23.231], [4.658, 1.293, 20.377], [8.859, 9.962, 23.209], [2.17, 2.96, 24.754], [7.723, 2.992, 18.106], [9.11, 9.772, 20.93], [1.313, 9.459, 20.735], [6.278, 4.712, 24.327], [10.228, 2.962, 24.685], [1.022, 4.71, 24.32], [4.373, 1.116, 14.302], [5.955, 3.55, 20.012], [8.937, 9.59, 17.447], [5.023, 1.218, 22.748], [5.024, 8.212, 22.747], [7.427, 6.462, 24.741], [2.169, 6.462, 24.747], [6.915, 8.632, 19.961], [7.742, 8.211, 22.923], [10.27, 1.215, 22.728], [2.672, 1.253, 19.464], [3.736, 2.939, 21.201], [10.271, 8.216, 22.73], [8.817, 3.46, 21.006], [4.976, 6.0, 16.311], [6.28, 8.21, 24.325], [9.7, 2.854, 18.134], [7.426, 2.963, 24.743], [1.022, 8.213, 24.318], [3.701, 6.596, 21.135], [3.611, 9.965, 23.23], [4.982, 9.965, 24.702], [2.122, 1.707, 16.149], [2.168, 9.963, 24.751], [3.204, 2.692, 14.378], [6.22, 6.06, 20.599], [6.339, 1.936, 17.212], [6.579, 10.397, 17.582], [10.229, 6.463, 24.684], [4.982, 6.464, 24.707], [9.458, 4.753, 18.894], [5.162, 8.002, 20.533], [4.461, 4.419, 14.322], [10.288, 8.245, 20.66], [4.619, 2.026, 18.217], [10.39, 4.505, 20.651], [8.86, 2.963, 23.21], [0.857, 0.68, 19.949], [2.495, 1.214, 22.935], [10.271, 4.71, 22.732], [0.419, 8.677, 16.165], [2.498, 8.216, 22.937], [5.021, 4.717, 22.747], [6.56, 1.021, 19.982], [10.226, 9.968, 24.684], [7.742, 1.212, 22.932], [10.407, 7.986, 18.605], [7.796, 10.233, 19.304], [10.403, 9.13, 17.57], [8.304, 8.288, 11.848], [10.018, 1.939, 11.899], [0.88, 2.602, 15.907], [9.587, 3.312, 11.44], [0.833, 10.23, 18.077], [6.04, 3.69, 16.131], [6.654, 7.848, 16.666], [9.993, 2.022, 16.193], [10.108, 8.095, 14.828], [5.889, 6.807, 17.44], [4.818, 4.521, 15.806], [6.811, 5.73, 17.989], [1.144, 3.196, 14.527], [2.396, 10.283, 13.465], [5.76, 9.414, 14.69], [4.418, 9.964, 13.252], [3.57, 3.82, 16.407], [0.979, 3.623, 17.117], [7.217, 1.022, 15.538], [8.88, 9.077, 14.768], [4.91, 7.36, 18.469], [7.222, 9.7, 15.78], [0.139, 4.283, 11.936], [9.759, 6.687, 14.986], [9.49, 1.161, 19.163], [3.226, 4.58, 19.102], [0.816, 2.96, 19.619]]}, "structure_after_r2SCAN": {"cell_angstrom": [10.5, 10.5, 30.0], "elements": "O O O O O Si Si O O O O O O O Si O O Si O O O Si Si Si Si O O Si O O O Si O Si O O O O O O O Si O O O Si O Si O O Si Si O O Si O Si O O Si Si O O O Si O Si O O Si O Si Hf Hf Hf Hf Hf O O O O Hf O O Hf O Hf Hf Hf O O O O Hf O Hf O O O O O O O O O O O O O O O Hf Hf O Hf O Hf O O O Hf O Hf O O O O Hf O Hf O Hf Hf Hf O O O O O O O O O Hf P O O P P O O O O P P P O O O O Nb O O O O O Nb O O O O O", "tags": "1110111100111110000111101000101100000110110110000100000100101100011000012121212121222121221112221112222122112112122122121111221111112122122122111111111111111111111111111111", "positions_angstrom": [[3.372, 8.159, 12.681], [2.896, 7.235, 10.179], [1.92, 4.624, 10.074], [6.349, 4.383, 5.727], [6.97, 8.772, 9.532], [3.567, 6.936, 11.634], [1.242, 5.351, 11.372], [5.175, 6.799, 11.419], [3.03, 7.819, 6.08], [0.044, 4.913, 8.458], [10.335, 0.32, 9.855], [8.171, 3.472, 11.988], [8.156, 0.196, 11.167], [5.985, 4.576, 11.129], [1.562, 9.367, 12.561], [4.617, 9.996, 6.248], [5.6, 1.878, 5.734], [1.66, 4.864, 8.514], [2.139, 3.711, 7.482], [2.549, 5.761, 12.227], [6.165, 9.254, 12.089], [6.696, 3.168, 11.27], [2.438, 8.65, 9.468], [7.954, 4.515, 5.992], [6.36, 6.027, 10.592], [3.749, 8.804, 8.429], [10.024, 2.492, 7.413], [2.183, 3.877, 5.861], [6.825, 2.671, 9.725], [4.959, 3.397, 7.807], [10.573, 10.065, 12.41], [9.232, 7.219, 10.835], [3.728, 3.622, 5.431], [8.817, 10.15, 6.128], [9.662, 0.844, 5.396], [1.021, 2.878, 5.266], [1.15, 9.013, 8.426], [5.767, 2.184, 12.086], [6.199, 6.345, 9.023], [2.187, 6.271, 7.919], [0.18, 6.553, 11.126], [4.268, 1.749, 11.494], [5.723, 0.973, 8.206], [9.578, 8.209, 9.596], [1.92, 9.346, 10.893], [6.803, 7.678, 8.279], [1.872, 5.429, 5.452], [10.202, 9.527, 8.91], [5.679, 7.827, 7.11], [4.296, 0.155, 11.507], [5.149, 3.364, 6.179], [10.038, 2.383, 5.785], [9.385, 9.998, 7.629], [8.171, 4.303, 7.607], [5.798, 0.552, 6.624], [4.202, 2.295, 9.967], [9.48, 3.697, 8.355], [8.848, 3.365, 5.245], [9.427, 3.202, 9.908], [4.233, 8.568, 6.914], [7.377, 9.255, 11.094], [8.028, 6.112, 10.71], [7.244, 10.468, 6.244], [8.555, 5.945, 5.475], [9.135, 7.288, 6.194], [3.074, 2.363, 12.354], [5.425, 2.357, 8.937], [8.223, 7.359, 7.553], [0.26, 7.228, 6.372], [1.817, 6.752, 6.408], [8.934, 8.699, 5.393], [9.756, 0.391, 11.354], [1.286, -0.14, 24.063], [4.718, 3.476, 20.335], [3.881, 1.61, 22.978], [7.664, 3.724, 19.172], [9.129, 5.11, 22.955], [4.374, 8.488, 20.741], [2.764, 3.358, 22.683], [9.631, 5.092, 20.799], [8.009, 3.361, 22.67], [2.692, 1.689, 18.159], [5.252, 1.614, 24.452], [7.694, 8.604, 24.488], [6.546, -0.142, 24.074], [0.911, 8.189, 13.6], [3.882, 5.112, 22.976], [4.614, -0.123, 20.116], [9.127, 8.61, 22.954], [2.438, 1.607, 24.5], [7.951, 2.028, 17.819], [9.367, 8.536, 20.692], [1.469, 8.127, 20.495], [6.546, 3.36, 24.072], [10.496, 1.609, 24.43], [1.29, 3.357, 24.065], [4.726, 0.636, 14.293], [5.976, 2.667, 19.028], [8.933, 8.469, 17.324], [5.291, -0.134, 22.493], [5.291, 6.86, 22.492], [7.695, 5.11, 24.486], [2.436, 5.11, 24.492], [7.08, 7.557, 19.93], [8.01, 6.859, 22.668], [10.538, -0.137, 22.474], [2.631, -0.028, 19.513], [4.144, 1.621, 20.947], [10.539, 6.864, 22.475], [9.007, 2.208, 20.689], [5.047, 4.949, 16.271], [6.548, 6.857, 24.07], [9.788, 1.593, 18.024], [7.694, 1.611, 24.488], [1.29, 6.861, 24.063], [3.933, 5.26, 20.888], [3.879, 8.613, 22.975], [5.25, 8.613, 24.447], [2.194, 0.609, 16.03], [2.435, 8.61, 24.496], [3.097, 1.818, 14.259], [6.449, 4.815, 20.348], [6.309, 0.97, 17.439], [6.607, 9.325, 17.48], [10.497, 5.111, 24.43], [5.25, 5.111, 24.452], [9.713, 3.614, 18.651], [5.371, 6.699, 20.35], [4.463, 3.478, 14.325], [10.451, 6.941, 20.387], [4.455, 0.682, 18.094], [10.571, 3.265, 20.408], [9.127, 1.611, 22.955], [0.79, -0.594, 20.019], [2.763, -0.138, 22.68], [10.538, 3.358, 22.477], [0.429, 7.716, 15.966], [2.765, 6.864, 22.682], [5.289, 3.364, 22.492], [6.557, 0.072, 19.583], [10.494, 8.616, 24.429], [8.01, -0.141, 22.677], [10.456, 6.806, 18.321], [7.854, 9.136, 19.139], [10.419, 8.045, 17.41], [8.486, 8.263, 11.807], [10.054, 1.902, 11.908], [0.893, 1.407, 15.817], [9.586, 3.253, 11.438], [0.802, 9.123, 18.012], [5.97, 2.609, 16.196], [6.63, 6.916, 16.279], [10.083, 0.699, 16.128], [10.243, 7.606, 14.476], [6.047, 5.857, 17.162], [4.794, 3.461, 15.805], [7.172, 4.947, 17.655], [1.022, 2.119, 14.485], [2.548, 10.335, 13.414], [5.766, 8.715, 14.541], [4.632, 9.656, 13.185], [3.502, 2.82, 16.375], [0.971, 2.43, 17.017], [7.245, 0.19, 15.627], [8.983, 8.508, 14.622], [5.147, 6.35, 18.288], [7.254, 8.89, 15.657], [0.137, 4.221, 11.945], [9.972, 6.218, 14.096], [9.454, -0.032, 19.134], [3.136, 3.285, 19.116], [0.887, 1.63, 19.468]]}, "notes_on_the_results": {"note": "This is one small cell. Its step scatters from cell to cell by 0.6 to 1.2 V, depending on the layer, so only the mean of many is a prediction. A state's shares are as the DFT code divides it among the atoms, and another division would give other shares. In 30 of the 114 cells in the mean, cutting 3 bonds or fewer would part the two films. The other 84 have a mean shift of −0.62 ± 0.10 V."}, "run_times": ["melt and quench of 2 cells with the learned potential PET-MAD, 64 runs (172 atoms): 2,128 to 6,033 s each on 4 vCPUs (AMD EPYC, Intel Xeon).", "r²SCAN relaxation, 127 runs (172 atoms): 105 to 955 s each on 16 vCPUs (AMD EPYC, Intel Xeon).", "HSE06 single point, 3 runs (172 atoms): 422 to 523 s each on 16 vCPUs (AMD EPYC, Intel Xeon)."]}